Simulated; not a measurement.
{"molecule": "AlCl2(NMe3)", "what": "The cross section and rate for the ionisation of dichloro(trimethylamine)aluminium by electrons, with its polarisability, in the gas", "formula": "C3H9AlCl2N", "ligands": {"NMe3": "trimethylamine"}, "about": "Each species is calculated as one molecule in vacuum, in its lowest form found. Molecules are chosen to fill series, and some have never been made.", "series": ["The ions of MCl2(NMe3), in the gas", "The ions of Al(NMe3)X2, in the gas", "The ions of AlCl2L (L neutral), in the gas", "The ions of AlClₙ(NMe3), in the gas"], "method": {"structure": "The lowest form found of the neutral, a doublet, from starts that the learned potential OrbMol-v2 proposed. It was relaxed in ωB97X-D3(BJ), in PySCF.", "cross_section": "The binary-encounter-Bethe (BEB) model of Kim and Rudd (Phys. Rev. A 50, 3954), a formula with no fitted constant, on the binding and kinetic energies of Hartree–Fock orbitals from PySCF 2.15.1. Those are in def2-TZVP. The level with the largest share (96%) of the orbital that ωB97X-D3(BJ)'s ion lacks is moved to ωB97M-V's vertical ionisation energy, as is any that lies above that, and the others keep Hartree–Fock's energies, which are often too deep. The rates depend strongly on those levels, so they're rougher than the peak. It's the total over all the ions that a collision gives, but leaves out excitation followed by autoionisation. Orbitals of like energies are listed together. Atoms beyond Ne have that basis uncontracted, and SBKJC core potentials, after Huo and Kim (Chem. Phys. Lett. 319, 576). Ionisation from those cores is left out.", "on_G₀W₀'s_levels": "The same sum, on ωB97X-D3(BJ)'s orbitals in that basis, with their binding energies from PySCF's G₀W₀ (density-fitted, by analytic continuation), and with no level moved. Each estimates a band of the photoelectron spectrum, without spin–orbit coupling, though beyond about 20 eV a real band often breaks up into satellites. Levels that DFT puts deeper than 40 eV only keep DFT's energies, and are marked so. A level's make-up is Löwdin's, in the free atoms' orbitals. Each spin has levels of its own, which only roughly stand for the ion's multiplets.", "dipole_and_polarisability": "ωB97M-V without its VV10 term, in PySCF, with all electrons in x2c-TZVPPall and diffuse functions. The polarisability is the electronic part alone, from the dipole in small static fields."}, "checks_against_measurements": ["On 13 measured peak cross sections of main-group molecules (etchants, CO2 and halides of Si, Ga, Ge and Sn), BEB on Hartree–Fock's levels is off by a mean of 1.54 Å² (20.6%), and it misses the limits that were set beforehand (20% in values, 50% in their differences, and 85% of those with the right sign). Its mean signed error is -9.8%, and its largest is 3.71 Å². Its differences between related molecules are 38% off, and 10 of the 11 that are clearly not zero have the right sign. On those 13, BEB on G₀W₀'s levels is off by 22.7%, and misses the limits too. On 7 more (alcohols, oxides of nitrogen and C2H2), which are too few to judge, the two are off by 12.5% and 20.6%, or 16.1% and 19.5% with a rough value for SiMe4.", "The rates, and the cross sections away from the peak, aren't checked.", "On 240 measured photoelectron bands up to 20 eV, of 50 small closed-shell molecules with no metal (matched in order), G₀W₀ is off by a mean of 0.24 eV (1.6%) and at most 1.0 eV, which passes the limit of 3% that was set beforehand. On 58 measured first bands of closed shells, many with heavy atoms, G₀W₀ is off by a mean of 0.15 eV (1.3%) and at most 0.5 eV, which passes the limit of 3% that was set beforehand. Radicals' aren't checked.", "On 16 measured polarisabilities (of hydrides, halides, three metallocenes and OsO4), ωB97M-V is off by a mean of 0.31 Å³ (3.6%), which passes the limit of 6% that was set beforehand, as do its trends. It had no case like this one, so this counts as unchecked."], "vertical_ionisation_energy_eV": {"ωB97M-V": 6.84, "PBE0-D3(BJ)": 7.06, "r²SCAN-D4": 7.09, "B2GP-PLYP-D3(BJ)": 6.96, "CCSD(T)": 6.99}, "Hartree–Fock_orbitals_[binding_eV,kinetic_eV,electrons]": [[7.7, 14.4, 1, "moved to the ionisation energy"], [11.5, 23.7, 2], [11.8, 23.8, 3], [12.0, 24.7, 1], [12.1, 22.0, 1], [12.4, 21.1, 1], [12.9, 22.6, 1], [13.0, 33.8, 2], [13.2, 22.6, 1], [14.7, 21.7, 1], [15.0, 31.4, 1], [15.1, 23.9, 1], [15.1, 35.1, 3], [15.4, 29.7, 2], [16.3, 27.8, 4], [18.5, 31.3, 4], [19.7, 27.0, 2], [23.6, 38.2, 2], [27.2, 36.7, 4], [28.5, 14.4, 4], [35.3, 46.3, 2], [307.2, 435.9, 6], [425.8, 601.9, 2]], "BEB_cross_section_Å²": {"8 eV": 0.306, "10 eV": 0.802, "12 eV": 1.27, "15 eV": 3.22, "20 eV": 7.41, "30 eV": 13.5, "50 eV": 18.3, "70 eV": 19.2, "100 eV": 18.5, "200 eV": 14.4, "500 eV": 8.29, "1000 eV": 4.99}, "its_peak": {"eV": 70, "Å²": 19.2}, "BEB_rate_coefficient_for_Maxwellian_electrons_m³_per_s": {"kT = 2 eV": {"value": 1e-15, "with_the_methods'_highest_and_lowest_ionisation_energies": [8.7e-16, 1e-15]}, "kT = 3 eV": {"value": 5.5e-15, "with_the_methods'_highest_and_lowest_ionisation_energies": [5.1e-15, 5.5e-15]}, "kT = 5 eV": {"value": 2.9e-14, "with_the_methods'_highest_and_lowest_ionisation_energies": [2.8e-14, 2.9e-14]}, "kT = 10 eV": {"value": 1.4e-13, "with_the_methods'_highest_and_lowest_ionisation_energies": [1.4e-13, 1.4e-13]}}, "on_G₀W₀'s_levels": {"G₀W₀_levels_[binding_eV,kinetic_eV,electrons,make-up]": [[7.3, 15.3, 1, "38% Al 3p, 35% Al 3s"], [10.9, 23.9, 2, "98% Cl 3p"], [11.1, 23.5, 2, "97% Cl 3p"], [11.2, 26.3, 2, "83% Cl 3p"], [11.5, 21.6, 2, "88% Cl 3p"], [12.1, 33.9, 2, "33% N 2p, 29% Cl 3p"], [12.3, 22.7, 2, "90% Cl 3p"], [13.8, 21.0, 1, "59% Cl 3p"], [14.2, 22.2, 1, "46% Cl 3p"], [14.3, 33.7, 5, "51% C 2p, 31% H 1s"], [14.5, 30.8, 1, "57% C 2p, 39% H 1s"], [15.4, 28.4, 4, "60% C 2p, 34% H 1s"], [17.3, 32.3, 4, "48% C 2p, 22% H 1s"], [18.0, 26.8, 2, "42% C 2p, 29% N 2p"], [21.2, 39.1, 2, "35% H 1s, 25% C 2s"], [23.9, 15.8, 2, "81% Cl 3s"], [24.1, 14.0, 2, "84% Cl 3s"], [24.2, 37.4, 4, "45% C 2s, 29% H 1s"], [30.3, 47.1, 2, "44% N 2s, 24% C 2s"], [281.2, 435.5, 6, "99% C 1s", "DFT's"], [394.6, 601.4, 2, "100% N 1s", "DFT's"]], "BEB_cross_section_Å²": {"8 eV": 0.156, "10 eV": 0.586, "12 eV": 1.33, "15 eV": 3.82, "20 eV": 8.67, "30 eV": 15.4, "50 eV": 20.6, "70 eV": 21.3, "100 eV": 20.4, "200 eV": 15.7, "500 eV": 9.01, "1000 eV": 5.41}, "its_peak": {"eV": 68, "Å²": 21.4}, "BEB_rate_coefficient_for_Maxwellian_electrons_m³_per_s": {"kT = 2 eV": 9e-16, "kT = 3 eV": 5.8e-15, "kT = 5 eV": 3.3e-14, "kT = 10 eV": 1.6e-13}, "agreement": "Its first level, at 7.28 eV, is 6% above ωB97M-V's vertical ionisation energy. Its peak is 11% above that on Hartree–Fock's levels, and its rate at kT = 3 eV is 4% above theirs."}, "in_ωB97M-V": {"dipole_moment_D": 6.43, "mean_polarisability_Å³": 16.2}, "atoms_in_ωB97X-D3(BJ)_Å": "Al 0.000 0.000 0.000; Cl 0.783 -1.910 -0.597; Cl 0.667 0.585 1.957; C 2.577 1.029 -0.900; N 1.135 1.241 -1.164; C 0.835 0.948 -2.583; C 0.766 2.639 -0.850; H 2.783 1.232 0.159; H 3.178 1.703 -1.534; H 2.833 -0.015 -1.119; H -0.242 1.080 -2.761; H 1.105 -0.093 -2.801; H 1.401 1.628 -3.240; H 1.332 3.335 -1.491; H 0.987 2.843 0.206; H -0.311 2.778 -1.020", "run_times": ["ωB97X-D3(BJ) relaxations of a neutral species, with its vibrations, and its single points in four functionals and with spin–orbit coupling, and its ions at that structure, its Hartree–Fock orbitals and its dipole in small fields, in PySCF (16 atoms): 1,187 s on 8 vCPUs (AMD EPYC).", "ωB97X-D3(BJ) single points of a neutral and its cation, with the neutral's Hartree–Fock orbitals and G0W0 levels, in PySCF (16 atoms): 222 s on 8 vCPUs (AMD EPYC)."]}